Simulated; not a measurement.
{"formula": "Sr8Rh2P", "space_group": "C2/m", "property": "electric field gradients and quadrupole couplings", "method": {"name": "r²SCAN", "program": "dft", "known_error": "In our tests on 74 crystals, 83 quadrupole couplings of various elements lay typically 10% from the measured ones, and within 25% four times in five, though small ones can be far off."}, "notes": ["The gradients are for atoms at rest. Vzz is the tensor's principal value of largest size. A coupling is the size of eQVzz/h, for the isotope's tabulated quadrupole moment Q (Stone, IAEA, INDC(NDS)-0833, 2021). A site's number counts its element's sites in the structure's order."], "caution": "Some of these results are doubtful; see the notes after them.", "values": {"sites": {"Sr1": {"Vzz_1e21_V_per_m2": -13.2, "asymmetry": 0.03, "Vzz_axis": "along its bonds to P and Rh", "isotope": "87Sr", "quadrupole_coupling_size_MHz": 97.5, "highest_NQR_line_MHz": 16.2}, "Sr2": {"Vzz_1e21_V_per_m2": -3.78, "asymmetry": 0.94, "Vzz_axis": "at 38° to its shortest bond (to Rh)", "isotope": "87Sr", "quadrupole_coupling_size_MHz": 27.9, "highest_NQR_line_MHz": 4.29}, "Sr3": {"Vzz_1e21_V_per_m2": -8.09, "asymmetry": 0.51, "Vzz_axis": "towards a neighbouring P", "isotope": "87Sr", "quadrupole_coupling_size_MHz": 59.7, "highest_NQR_line_MHz": 9.73}, "Rh": {"Vzz_1e21_V_per_m2": -2.05, "asymmetry": 0.26}, "P": {"Vzz_1e21_V_per_m2": 2.66, "asymmetry": 0.09}}}, "structure": {"cell": {"a": 13.167, "b": 9.431, "c": 7.377, "beta": 106.92}, "sites": [["Sr", "4i", 0.1512, 0, 0.7706], ["Sr", "4i", 0.4262, 0, 0.2489], ["Sr", "8j", 0.1463, 0.2009, 0.2786], ["Rh", "4i", 0.3147, 0, 0.5483], ["P", "2a", 0, 0, 0]], "relaxed_in": "r²SCAN", "starting_structure": "a calculated one from the Alexandria database"}, "ground_state": {"method": "r²SCAN", "program": "dft", "energy_above_hull_meV_per_atom": 88, "magnetic_order": "none"}, "notes_on_the_results": {"notes": ["At Rh and P, a coarser mesh of k-points may change the gradient by up to a quarter, or by 0.04 × 10²¹ V/m² where it is small.", "Where the asymmetry is near 1, Vzz's sign and axis say little.", "The remaining notes are on the crystal's structure and ground state.", "No moments are counted, by the atomic spheres and the net moment, but the run that gives the ground state's energy is spin-polarised, which the real crystal may not be. Its spin density's absolute value adds up to 0.18 μB per atom. Other results here may be for a state without spin."]}, "run_times": {"this_property": ["r²SCAN single point with electric field gradients, 2 runs (11 atoms): 14 s (196 k-points) and 45 s (448 k-points) on 16 vCPUs (Intel Xeon)."]}}